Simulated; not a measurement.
{"series": "A film of a polar (Pca2₁) fluorite-type crystal (001), 8 cation planes thick, at the polar bulk's lattice, between W(110) electrodes, with 1 O added for each outermost cation at the top face", "what_changes": "the film", "about": "These values are gathered from the members' own records, and the series may have further members that aren't given here. A pair of members is compared in the methods that have both. The methods disagree on it if two put it in opposite orders, each by more than any stated margin, and it's otherwise too close to tell if one is within that margin. Signs are counted likewise. A percentage is null where the mean size is within the margin. Agreement between methods doesn't show that they're right.", "quantities": [{"quantity": "the electron barrier at the top electrode, with the polarisation pointing towards it, with HSE06's band edges, in eV", "methods_and_checks": ["Each is a shorted, periodic stack at 0 K, relaxed in r²SCAN+rVV10 in VASP from one domain, with interfaces that the learned potential PET-MAD proposed. The other methods are single points on that structure. The electrodes are strained onto the film, by amounts and in cells that can differ between members. An alloy is one ordered arrangement. A stack with an electrode of pure Fe, Co or Ni has collinear spin, and any other has no spin, even if it's magnetic. A barrier is the distance from the Fermi level to the film's band edge, extrapolated to its outermost cations along the straight line of the electrostatic potential at its middle's atoms, whose slope is the field. In a polar (001) fluorite that line is fitted with a tail from each face, which falls to 31% a plane, so its field is the one that the middle would have without the faces' distortions. The values with HSE06's edges are r²SCAN+rVV10's, moved by HSE06's shift of the edge in the film's bulk, so for one bulk their changes are r²SCAN+rVV10's own. These ideal interfaces miss our marks against measured ones, which are rough, oxidised and full of defects. Our 52 barriers with HSE06's edges are a mean of 0.6 eV (28%) off, counting three that we couldn't calculate as wholly wrong, and their changes between electrodes 0.47 eV (94%), with 71% of signs right. In GaN the Fermi level always came out too near the valence band, by up to 1.2 eV. In our own tests, HSE06 in the whole stack differed from its edges alone by a mean of 0.15 eV, and by up to 0.7 (25%). An electrode twice as thick moved two stacks' barriers by up to 0.07 eV (3%), and Quantum ESPRESSO matched VASP's PBEsol barriers to a mean of 0.01 eV (under 1%). Faces of nearly the same energy can have very different barriers, and the search can miss a lower one. Between HfO₂, Hf₀.₅Zr₀.₅O₂ and ZrO₂ on one electrode, beyond the usual shift between those films, 30% of the barriers differed by over 0.25 eV (14% of their mean), and the worst by 2.5 eV, which can reverse the change on switching. So such a difference may come from the face that was found, and not from the film or electrode."], "members": [{"member": "HfO₂", "note": "Its cell has 79 Å², with an electrode strained by up to 2%.", "HSE06's edges on r²SCAN+rVV10's line-up": 2.2}, {"member": "Hf₀.₅Zr₀.₅O₂", "note": "Its cell has 79 Å², with an electrode strained by up to 2%.", "HSE06's edges on r²SCAN+rVV10's line-up": 1.84}, {"member": "ZrO₂", "note": "Its cell has 80 Å², with an electrode strained by up to 3%. It has doubts on the k-mesh.", "HSE06's edges on r²SCAN+rVV10's line-up": 1.7}]}, {"quantity": "the electron barrier at the top electrode, with the polarisation pointing towards it, in eV", "methods_and_checks": ["Each is a shorted, periodic stack at 0 K, relaxed in r²SCAN+rVV10 in VASP from one domain, with interfaces that the learned potential PET-MAD proposed. The other methods are single points on that structure. The electrodes are strained onto the film, by amounts and in cells that can differ between members. An alloy is one ordered arrangement. A stack with an electrode of pure Fe, Co or Ni has collinear spin, and any other has no spin, even if it's magnetic. A barrier is the distance from the Fermi level to the film's band edge, extrapolated to its outermost cations along the straight line of the electrostatic potential at its middle's atoms, whose slope is the field. In a polar (001) fluorite that line is fitted with a tail from each face, which falls to 31% a plane, so its field is the one that the middle would have without the faces' distortions. These ideal interfaces miss our marks against measured ones, which are rough, oxidised and full of defects. Our 52 barriers with HSE06's edges are a mean of 0.6 eV (28%) off, counting three that we couldn't calculate as wholly wrong, and their changes between electrodes 0.47 eV (94%), with 71% of signs right. In GaN the Fermi level always came out too near the valence band, by up to 1.2 eV. In our own tests, HSE06 in the whole stack differed from its edges alone by a mean of 0.15 eV, and by up to 0.7 (25%). An electrode twice as thick moved two stacks' barriers by up to 0.07 eV (3%), and Quantum ESPRESSO matched VASP's PBEsol barriers to a mean of 0.01 eV (under 1%). Faces of nearly the same energy can have very different barriers, and the search can miss a lower one. Between HfO₂, Hf₀.₅Zr₀.₅O₂ and ZrO₂ on one electrode, beyond the usual shift between those films, 30% of the barriers differed by over 0.25 eV (14% of their mean), and the worst by 2.5 eV, which can reverse the change on switching. So such a difference may come from the face that was found, and not from the film or electrode."], "members": [{"member": "HfO₂", "note": "Its cell has 79 Å², with an electrode strained by up to 2%.", "r²SCAN+rVV10": 1.78, "PBEsol": 1.54, "LDA": 1.47, "RPBE": 1.65, "TASK": 2.25}, {"member": "Hf₀.₅Zr₀.₅O₂", "note": "Its cell has 79 Å², with an electrode strained by up to 2%.", "r²SCAN+rVV10": 1.42, "PBEsol": 1.2, "LDA": 1.17, "RPBE": 1.26, "TASK": 1.75}, {"member": "ZrO₂", "note": "Its cell has 80 Å², with an electrode strained by up to 3%. It has doubts on the k-mesh.", "r²SCAN+rVV10": 1.29, "PBEsol": 1.09, "LDA": 1.05, "RPBE": 1.13, "TASK": 1.6}], "agreement": {"margin": 0.05, "all methods": {"on_each_member's_sign": {"agree": 3, "disagree": 0}, "on_each_pair's_order": {"agree": 3, "disagree": 0}}, "PBEsol against r²SCAN+rVV10": {"on_each_member's_sign": {"agree": 3, "disagree": 0}, "on_each_pair's_order": {"agree": 3, "disagree": 0}, "mean_difference": -0.22, "mean_absolute_difference_as_percent_of_the_mean_size": 14.7, "mean_absolute_difference_in_changes_between_members_as_percent_of_their_mean_size": 8.2}, "LDA against r²SCAN+rVV10": {"on_each_member's_sign": {"agree": 3, "disagree": 0}, "on_each_pair's_order": {"agree": 3, "disagree": 0}, "mean_difference": -0.267, "mean_absolute_difference_as_percent_of_the_mean_size": 17.8, "mean_absolute_difference_in_changes_between_members_as_percent_of_their_mean_size": 14.3}, "RPBE against r²SCAN+rVV10": {"on_each_member's_sign": {"agree": 3, "disagree": 0}, "on_each_pair's_order": {"agree": 3, "disagree": 0}, "mean_difference": -0.15, "mean_absolute_difference_as_percent_of_the_mean_size": 10.0, "mean_absolute_difference_in_changes_between_members_as_percent_of_their_mean_size": 6.1}, "TASK against r²SCAN+rVV10": {"on_each_member's_sign": {"agree": 3, "disagree": 0}, "on_each_pair's_order": {"agree": 3, "disagree": 0}, "mean_difference": 0.37, "mean_absolute_difference_as_percent_of_the_mean_size": 24.7, "mean_absolute_difference_in_changes_between_members_as_percent_of_their_mean_size": 32.7}}}, {"quantity": "the electron barrier at the top electrode, with the polarisation pointing away from it, with HSE06's band edges, in eV", "methods_and_checks": ["Each is a shorted, periodic stack at 0 K, relaxed in r²SCAN+rVV10 in VASP from one domain, with interfaces that the learned potential PET-MAD proposed. The other methods are single points on that structure. The electrodes are strained onto the film, by amounts and in cells that can differ between members. An alloy is one ordered arrangement. A stack with an electrode of pure Fe, Co or Ni has collinear spin, and any other has no spin, even if it's magnetic. A barrier is the distance from the Fermi level to the film's band edge, extrapolated to its outermost cations along the straight line of the electrostatic potential at its middle's atoms, whose slope is the field. In a polar (001) fluorite that line is fitted with a tail from each face, which falls to 31% a plane, so its field is the one that the middle would have without the faces' distortions. The values with HSE06's edges are r²SCAN+rVV10's, moved by HSE06's shift of the edge in the film's bulk, so for one bulk their changes are r²SCAN+rVV10's own. These ideal interfaces miss our marks against measured ones, which are rough, oxidised and full of defects. Our 52 barriers with HSE06's edges are a mean of 0.6 eV (28%) off, counting three that we couldn't calculate as wholly wrong, and their changes between electrodes 0.47 eV (94%), with 71% of signs right. In GaN the Fermi level always came out too near the valence band, by up to 1.2 eV. In our own tests, HSE06 in the whole stack differed from its edges alone by a mean of 0.15 eV, and by up to 0.7 (25%). An electrode twice as thick moved two stacks' barriers by up to 0.07 eV (3%), and Quantum ESPRESSO matched VASP's PBEsol barriers to a mean of 0.01 eV (under 1%). Faces of nearly the same energy can have very different barriers, and the search can miss a lower one. Between HfO₂, Hf₀.₅Zr₀.₅O₂ and ZrO₂ on one electrode, beyond the usual shift between those films, 30% of the barriers differed by over 0.25 eV (14% of their mean), and the worst by 2.5 eV, which can reverse the change on switching. So such a difference may come from the face that was found, and not from the film or electrode."], "members": [{"member": "HfO₂", "note": "Its cell has 79 Å², with an electrode strained by up to 2%.", "HSE06's edges on r²SCAN+rVV10's line-up": 2.57}, {"member": "Hf₀.₅Zr₀.₅O₂", "note": "Its cell has 79 Å², with an electrode strained by up to 2%.", "HSE06's edges on r²SCAN+rVV10's line-up": 2.47}, {"member": "ZrO₂", "note": "Its cell has 80 Å², with an electrode strained by up to 3%. It has doubts on the k-mesh.", "HSE06's edges on r²SCAN+rVV10's line-up": 2.34}]}, {"quantity": "the electron barrier at the top electrode, with the polarisation pointing away from it, in eV", "methods_and_checks": ["Each is a shorted, periodic stack at 0 K, relaxed in r²SCAN+rVV10 in VASP from one domain, with interfaces that the learned potential PET-MAD proposed. The other methods are single points on that structure. The electrodes are strained onto the film, by amounts and in cells that can differ between members. An alloy is one ordered arrangement. A stack with an electrode of pure Fe, Co or Ni has collinear spin, and any other has no spin, even if it's magnetic. A barrier is the distance from the Fermi level to the film's band edge, extrapolated to its outermost cations along the straight line of the electrostatic potential at its middle's atoms, whose slope is the field. In a polar (001) fluorite that line is fitted with a tail from each face, which falls to 31% a plane, so its field is the one that the middle would have without the faces' distortions. These ideal interfaces miss our marks against measured ones, which are rough, oxidised and full of defects. Our 52 barriers with HSE06's edges are a mean of 0.6 eV (28%) off, counting three that we couldn't calculate as wholly wrong, and their changes between electrodes 0.47 eV (94%), with 71% of signs right. In GaN the Fermi level always came out too near the valence band, by up to 1.2 eV. In our own tests, HSE06 in the whole stack differed from its edges alone by a mean of 0.15 eV, and by up to 0.7 (25%). An electrode twice as thick moved two stacks' barriers by up to 0.07 eV (3%), and Quantum ESPRESSO matched VASP's PBEsol barriers to a mean of 0.01 eV (under 1%). Faces of nearly the same energy can have very different barriers, and the search can miss a lower one. Between HfO₂, Hf₀.₅Zr₀.₅O₂ and ZrO₂ on one electrode, beyond the usual shift between those films, 30% of the barriers differed by over 0.25 eV (14% of their mean), and the worst by 2.5 eV, which can reverse the change on switching. So such a difference may come from the face that was found, and not from the film or electrode."], "members": [{"member": "HfO₂", "note": "Its cell has 79 Å², with an electrode strained by up to 2%.", "r²SCAN+rVV10": 2.14, "PBEsol": 1.8, "LDA": 1.73, "RPBE": 1.94, "TASK": 2.72}, {"member": "Hf₀.₅Zr₀.₅O₂", "note": "Its cell has 79 Å², with an electrode strained by up to 2%.", "r²SCAN+rVV10": 2.05, "PBEsol": 1.73, "LDA": 1.69, "RPBE": 1.79, "TASK": 2.47}, {"member": "ZrO₂", "note": "Its cell has 80 Å², with an electrode strained by up to 3%. It has doubts on the k-mesh.", "r²SCAN+rVV10": 1.93, "PBEsol": 1.6, "LDA": 1.58, "RPBE": 1.65, "TASK": 2.33}], "agreement": {"margin": 0.05, "all methods": {"on_each_member's_sign": {"agree": 3, "disagree": 0}, "on_each_pair's_order": {"agree": 2, "disagree": 0, "too_close_to_tell": 1}}, "PBEsol against r²SCAN+rVV10": {"on_each_member's_sign": {"agree": 3, "disagree": 0}, "on_each_pair's_order": {"agree": 3, "disagree": 0}, "mean_difference": -0.33, "mean_absolute_difference_as_percent_of_the_mean_size": 16.2, "mean_absolute_difference_in_changes_between_members_as_percent_of_their_mean_size": 9.5}, "LDA against r²SCAN+rVV10": {"on_each_member's_sign": {"agree": 3, "disagree": 0}, "on_each_pair's_order": {"agree": 2, "disagree": 0, "too_close_to_tell": 1}, "mean_difference": -0.373, "mean_absolute_difference_as_percent_of_the_mean_size": 18.3, "mean_absolute_difference_in_changes_between_members_as_percent_of_their_mean_size": 28.6}, "RPBE against r²SCAN+rVV10": {"on_each_member's_sign": {"agree": 3, "disagree": 0}, "on_each_pair's_order": {"agree": 3, "disagree": 0}, "mean_difference": -0.247, "mean_absolute_difference_as_percent_of_the_mean_size": 12.1, "mean_absolute_difference_in_changes_between_members_as_percent_of_their_mean_size": 38.1}, "TASK against r²SCAN+rVV10": {"on_each_member's_sign": {"agree": 3, "disagree": 0}, "on_each_pair's_order": {"agree": 3, "disagree": 0}, "mean_difference": 0.467, "mean_absolute_difference_as_percent_of_the_mean_size": 22.9, "mean_absolute_difference_in_changes_between_members_as_percent_of_their_mean_size": 85.7}}}, {"quantity": "the upward polarisation in the film's middle, as a share of the bulk's at the same strain, after relaxing from the upward state", "methods_and_checks": ["Each is a shorted, periodic stack at 0 K, relaxed in r²SCAN+rVV10 in VASP from one domain, with interfaces that the learned potential PET-MAD proposed. The other methods are single points on that structure. The electrodes are strained onto the film, by amounts and in cells that can differ between members. An alloy is one ordered arrangement. A stack with an electrode of pure Fe, Co or Ni has collinear spin, and any other has no spin, even if it's magnetic. The barriers' changes on switching also miss our mark. Eight are a mean of 0.7 eV (130%) from measured ones, which is worse than guessing no change. SrRuO₃'s screening length on BaTiO₃ is 2.1 and 3.4 times two measured ones. An electrode twice as thick moved two stacks' changes by 0.05 eV (14 and 10%). Faces of nearly the same energy can have very different barriers, and the search can miss a lower one. Between HfO₂, Hf₀.₅Zr₀.₅O₂ and ZrO₂ on one electrode, beyond the usual shift between those films, 30% of the barriers differed by over 0.25 eV (14% of their mean), and the worst by 2.5 eV, which can reverse the change on switching. So such a difference may come from the face that was found, and not from the film or electrode."], "members": [{"member": "HfO₂", "note": "Its cell has 79 Å², with an electrode strained by up to 2%.", "r²SCAN+rVV10": 0.99}, {"member": "Hf₀.₅Zr₀.₅O₂", "note": "Its cell has 79 Å², with an electrode strained by up to 2%.", "r²SCAN+rVV10": 0.97}, {"member": "ZrO₂", "note": "Its cell has 80 Å², with an electrode strained by up to 3%. It has doubts on the k-mesh.", "r²SCAN+rVV10": 0.93}]}, {"quantity": "the downward polarisation in the film's middle, as a share of the bulk's at the same strain, after relaxing from the downward state", "methods_and_checks": ["Each is a shorted, periodic stack at 0 K, relaxed in r²SCAN+rVV10 in VASP from one domain, with interfaces that the learned potential PET-MAD proposed. The other methods are single points on that structure. The electrodes are strained onto the film, by amounts and in cells that can differ between members. An alloy is one ordered arrangement. A stack with an electrode of pure Fe, Co or Ni has collinear spin, and any other has no spin, even if it's magnetic. The barriers' changes on switching also miss our mark. Eight are a mean of 0.7 eV (130%) from measured ones, which is worse than guessing no change. SrRuO₃'s screening length on BaTiO₃ is 2.1 and 3.4 times two measured ones. An electrode twice as thick moved two stacks' changes by 0.05 eV (14 and 10%). Faces of nearly the same energy can have very different barriers, and the search can miss a lower one. Between HfO₂, Hf₀.₅Zr₀.₅O₂ and ZrO₂ on one electrode, beyond the usual shift between those films, 30% of the barriers differed by over 0.25 eV (14% of their mean), and the worst by 2.5 eV, which can reverse the change on switching. So such a difference may come from the face that was found, and not from the film or electrode."], "members": [{"member": "HfO₂", "note": "Its cell has 79 Å², with an electrode strained by up to 2%.", "r²SCAN+rVV10": 1.03}, {"member": "Hf₀.₅Zr₀.₅O₂", "note": "Its cell has 79 Å², with an electrode strained by up to 2%.", "r²SCAN+rVV10": 0.99}, {"member": "ZrO₂", "note": "Its cell has 80 Å², with an electrode strained by up to 3%. It has doubts on the k-mesh.", "r²SCAN+rVV10": 0.99}]}, {"quantity": "the top electrode's electron barrier with the polarisation pointing away from it, less that with it pointing towards it, in eV", "methods_and_checks": ["Each is a shorted, periodic stack at 0 K, relaxed in r²SCAN+rVV10 in VASP from one domain, with interfaces that the learned potential PET-MAD proposed. The other methods are single points on that structure. The electrodes are strained onto the film, by amounts and in cells that can differ between members. An alloy is one ordered arrangement. A stack with an electrode of pure Fe, Co or Ni has collinear spin, and any other has no spin, even if it's magnetic. A barrier is the distance from the Fermi level to the film's band edge, extrapolated to its outermost cations along the straight line of the electrostatic potential at its middle's atoms, whose slope is the field. In a polar (001) fluorite that line is fitted with a tail from each face, which falls to 31% a plane, so its field is the one that the middle would have without the faces' distortions. A cubic electrode on a perovskite starts from one registry in both polarities, and otherwise each polarity has its own lowest interfaces. A change in their bonding can outweigh the imperfect screening, and reverse the sign. The barriers' changes on switching also miss our mark. Eight are a mean of 0.7 eV (130%) from measured ones, which is worse than guessing no change. SrRuO₃'s screening length on BaTiO₃ is 2.1 and 3.4 times two measured ones. An electrode twice as thick moved two stacks' changes by 0.05 eV (14 and 10%). Faces of nearly the same energy can have very different barriers, and the search can miss a lower one. Between HfO₂, Hf₀.₅Zr₀.₅O₂ and ZrO₂ on one electrode, beyond the usual shift between those films, 30% of the barriers differed by over 0.25 eV (14% of their mean), and the worst by 2.5 eV, which can reverse the change on switching. So such a difference may come from the face that was found, and not from the film or electrode."], "members": [{"member": "HfO₂", "note": "Its cell has 79 Å², with an electrode strained by up to 2%.", "r²SCAN+rVV10": 0.37, "PBEsol": 0.27, "LDA": 0.27, "RPBE": 0.28, "TASK": 0.46}, {"member": "Hf₀.₅Zr₀.₅O₂", "note": "Its cell has 79 Å², with an electrode strained by up to 2%.", "r²SCAN+rVV10": 0.63}, {"member": "ZrO₂", "note": "Its cell has 80 Å², with an electrode strained by up to 3%. It has doubts on the k-mesh."}]}, {"quantity": "the top electrode's effective screening length, in Å", "methods_and_checks": ["Each is a shorted, periodic stack at 0 K, relaxed in r²SCAN+rVV10 in VASP from one domain, with interfaces that the learned potential PET-MAD proposed. The other methods are single points on that structure. The electrodes are strained onto the film, by amounts and in cells that can differ between members. An alloy is one ordered arrangement. A stack with an electrode of pure Fe, Co or Ni has collinear spin, and any other has no spin, even if it's magnetic. A barrier is the distance from the Fermi level to the film's band edge, extrapolated to its outermost cations along the straight line of the electrostatic potential at its middle's atoms, whose slope is the field. In a polar (001) fluorite that line is fitted with a tail from each face, which falls to 31% a plane, so its field is the one that the middle would have without the faces' distortions. The effective screening length is ε₀ times the barrier's change on switching, over the displacement field's. A cubic electrode on a perovskite starts from one registry in both polarities, and otherwise each polarity has its own lowest interfaces. A change in their bonding can outweigh the imperfect screening, and reverse the sign. The barriers' changes on switching also miss our mark. Eight are a mean of 0.7 eV (130%) from measured ones, which is worse than guessing no change. SrRuO₃'s screening length on BaTiO₃ is 2.1 and 3.4 times two measured ones. An electrode twice as thick moved two stacks' changes by 0.05 eV (14 and 10%). Faces of nearly the same energy can have very different barriers, and the search can miss a lower one. Between HfO₂, Hf₀.₅Zr₀.₅O₂ and ZrO₂ on one electrode, beyond the usual shift between those films, 30% of the barriers differed by over 0.25 eV (14% of their mean), and the worst by 2.5 eV, which can reverse the change on switching. So such a difference may come from the face that was found, and not from the film or electrode."], "members": [{"member": "HfO₂", "note": "Its cell has 79 Å², with an electrode strained by up to 2%.", "r²SCAN+rVV10": 0.029}, {"member": "Hf₀.₅Zr₀.₅O₂", "note": "Its cell has 79 Å², with an electrode strained by up to 2%.", "r²SCAN+rVV10": 0.052}, {"member": "ZrO₂", "note": "Its cell has 80 Å², with an electrode strained by up to 3%. It has doubts on the k-mesh."}]}, {"quantity": "the built-in voltage, as the top's electron barrier less the bottom's at no displacement field, in V", "methods_and_checks": ["Each is a shorted, periodic stack at 0 K, relaxed in r²SCAN+rVV10 in VASP from one domain, with interfaces that the learned potential PET-MAD proposed. The other methods are single points on that structure. The electrodes are strained onto the film, by amounts and in cells that can differ between members. An alloy is one ordered arrangement. A stack with an electrode of pure Fe, Co or Ni has collinear spin, and any other has no spin, even if it's magnetic. A barrier is the distance from the Fermi level to the film's band edge, extrapolated to its outermost cations along the straight line of the electrostatic potential at its middle's atoms, whose slope is the field. In a polar (001) fluorite that line is fitted with a tail from each face, which falls to 31% a plane, so its field is the one that the middle would have without the faces' distortions. The four built-in voltages that we checked against measurements were a mean of 1.3 V (about 190%) off, and two had the wrong sign. Faces of nearly the same energy can have very different barriers, and the search can miss a lower one. Between HfO₂, Hf₀.₅Zr₀.₅O₂ and ZrO₂ on one electrode, beyond the usual shift between those films, 30% of the barriers differed by over 0.25 eV (14% of their mean), and the worst by 2.5 eV, which can reverse the change on switching. So such a difference may come from the face that was found, and not from the film or electrode."], "members": [{"member": "HfO₂", "note": "Its cell has 79 Å², with an electrode strained by up to 2%.", "LDA": -0.08, "TASK": -0.04}, {"member": "Hf₀.₅Zr₀.₅O₂", "note": "Its cell has 79 Å², with an electrode strained by up to 2%.", "r²SCAN+rVV10": -0.03, "PBEsol": -0.04, "LDA": -0.02, "RPBE": -0.05, "TASK": 0.01}, {"member": "ZrO₂", "note": "Its cell has 80 Å², with an electrode strained by up to 3%. It has doubts on the k-mesh."}]}, {"quantity": "the energy polarised upwards less downwards, in J/m²", "methods_and_checks": ["Each is a shorted, periodic stack at 0 K, relaxed in r²SCAN+rVV10 in VASP from one domain, with interfaces that the learned potential PET-MAD proposed. The other methods are single points on that structure. The electrodes are strained onto the film, by amounts and in cells that can differ between members. An alloy is one ordered arrangement. A stack with an electrode of pure Fe, Co or Ni has collinear spin, and any other has no spin, even if it's magnetic. These energies have no measured values to be checked against. Faces of nearly the same energy can have very different barriers, and the search can miss a lower one. Between HfO₂, Hf₀.₅Zr₀.₅O₂ and ZrO₂ on one electrode, beyond the usual shift between those films, 30% of the barriers differed by over 0.25 eV (14% of their mean), and the worst by 2.5 eV, which can reverse the change on switching. So such a difference may come from the face that was found, and not from the film or electrode."], "members": [{"member": "HfO₂", "note": "Its cell has 79 Å², with an electrode strained by up to 2%.", "r²SCAN+rVV10": 0.04, "PBEsol": 0.04, "LDA": -0.02, "RPBE": 0.16}, {"member": "Hf₀.₅Zr₀.₅O₂", "note": "Its cell has 79 Å², with an electrode strained by up to 2%.", "r²SCAN+rVV10": -0.05, "PBEsol": -0.05, "LDA": -0.1, "RPBE": 0.04}, {"member": "ZrO₂", "note": "Its cell has 80 Å², with an electrode strained by up to 3%. It has doubts on the k-mesh.", "r²SCAN+rVV10": -0.06, "PBEsol": -0.05, "LDA": -0.1, "RPBE": 0.06}], "agreement": {"margin": 0.03, "all methods": {"on_each_member's_sign": {"agree": 0, "disagree": 2, "too_close_to_tell": 1}, "on_each_pair's_order": {"agree": 2, "disagree": 0, "too_close_to_tell": 1}}, "PBEsol against r²SCAN+rVV10": {"on_each_member's_sign": {"agree": 3, "disagree": 0}, "on_each_pair's_order": {"agree": 2, "disagree": 0, "too_close_to_tell": 1}, "mean_difference": 0.00333, "mean_absolute_difference_as_percent_of_the_mean_size": 6.7, "mean_absolute_difference_in_changes_between_members_as_percent_of_their_mean_size": 10.0}, "LDA against r²SCAN+rVV10": {"on_each_member's_sign": {"agree": 2, "disagree": 0, "too_close_to_tell": 1}, "on_each_pair's_order": {"agree": 2, "disagree": 0, "too_close_to_tell": 1}, "mean_difference": -0.05, "mean_absolute_difference_as_percent_of_the_mean_size": 100.0, "mean_absolute_difference_in_changes_between_members_as_percent_of_their_mean_size": 20.0}, "RPBE against r²SCAN+rVV10": {"on_each_member's_sign": {"agree": 1, "disagree": 2}, "on_each_pair's_order": {"agree": 2, "disagree": 0, "too_close_to_tell": 1}, "mean_absolute_difference_as_percent_of_the_mean_size": 220.0, "mean_absolute_difference_in_changes_between_members_as_percent_of_their_mean_size": 30.0}}}, {"quantity": "the energy of the change, with the film polarised upwards, in eV for each atom or OH added, removed or replaced, against the gases' molecules", "methods_and_checks": ["Each is a shorted, periodic stack at 0 K, relaxed in r²SCAN+rVV10 in VASP from one domain, with interfaces that the learned potential PET-MAD proposed. The other methods are single points on that structure. The electrodes are strained onto the film, by amounts and in cells that can differ between members. An alloy is one ordered arrangement. A stack with an electrode of pure Fe, Co or Ni has collinear spin, and any other has no spin, even if it's magnetic. These energies have no measured values to be checked against. Faces of nearly the same energy can have very different barriers, and the search can miss a lower one. Between HfO₂, Hf₀.₅Zr₀.₅O₂ and ZrO₂ on one electrode, beyond the usual shift between those films, 30% of the barriers differed by over 0.25 eV (14% of their mean), and the worst by 2.5 eV, which can reverse the change on switching. So such a difference may come from the face that was found, and not from the film or electrode."], "members": [{"member": "HfO₂", "note": "Its cell has 79 Å², with an electrode strained by up to 2%.", "r²SCAN+rVV10": -4.13, "PBEsol": -3.86, "LDA": -4.36, "RPBE": -3.21}, {"member": "Hf₀.₅Zr₀.₅O₂", "note": "Its cell has 79 Å², with an electrode strained by up to 2%.", "r²SCAN+rVV10": -4.11, "PBEsol": -3.84, "LDA": -4.35, "RPBE": -3.2}, {"member": "ZrO₂", "note": "Its cell has 80 Å², with an electrode strained by up to 3%. It has doubts on the k-mesh.", "r²SCAN+rVV10": -4.13, "PBEsol": -3.87, "LDA": -4.37, "RPBE": -3.22}], "agreement": {"margin": 0.05, "all methods": {"on_each_member's_sign": {"agree": 3, "disagree": 0}, "on_each_pair's_order": {"agree": 0, "disagree": 0, "too_close_to_tell": 3}}, "PBEsol against r²SCAN+rVV10": {"on_each_member's_sign": {"agree": 3, "disagree": 0}, "on_each_pair's_order": {"agree": 0, "disagree": 0, "too_close_to_tell": 3}, "mean_difference": 0.267, "mean_absolute_difference_as_percent_of_the_mean_size": 6.5, "mean_absolute_difference_in_changes_between_members_as_percent_of_their_mean_size": null}, "LDA against r²SCAN+rVV10": {"on_each_member's_sign": {"agree": 3, "disagree": 0}, "on_each_pair's_order": {"agree": 0, "disagree": 0, "too_close_to_tell": 3}, "mean_difference": -0.237, "mean_absolute_difference_as_percent_of_the_mean_size": 5.7, "mean_absolute_difference_in_changes_between_members_as_percent_of_their_mean_size": null}, "RPBE against r²SCAN+rVV10": {"on_each_member's_sign": {"agree": 3, "disagree": 0}, "on_each_pair's_order": {"agree": 0, "disagree": 0, "too_close_to_tell": 3}, "mean_difference": 0.913, "mean_absolute_difference_as_percent_of_the_mean_size": 22.2, "mean_absolute_difference_in_changes_between_members_as_percent_of_their_mean_size": null}}}, {"quantity": "the energy of the change, with the film polarised downwards, in eV for each atom or OH added, removed or replaced, against the gases' molecules", "methods_and_checks": ["Each is a shorted, periodic stack at 0 K, relaxed in r²SCAN+rVV10 in VASP from one domain, with interfaces that the learned potential PET-MAD proposed. The other methods are single points on that structure. The electrodes are strained onto the film, by amounts and in cells that can differ between members. An alloy is one ordered arrangement. A stack with an electrode of pure Fe, Co or Ni has collinear spin, and any other has no spin, even if it's magnetic. These energies have no measured values to be checked against. Faces of nearly the same energy can have very different barriers, and the search can miss a lower one. Between HfO₂, Hf₀.₅Zr₀.₅O₂ and ZrO₂ on one electrode, beyond the usual shift between those films, 30% of the barriers differed by over 0.25 eV (14% of their mean), and the worst by 2.5 eV, which can reverse the change on switching. So such a difference may come from the face that was found, and not from the film or electrode."], "members": [{"member": "HfO₂", "note": "Its cell has 79 Å², with an electrode strained by up to 2%.", "r²SCAN+rVV10": -4.17, "PBEsol": -3.89, "LDA": -4.35, "RPBE": -3.34}, {"member": "Hf₀.₅Zr₀.₅O₂", "note": "Its cell has 79 Å², with an electrode strained by up to 2%.", "r²SCAN+rVV10": -4.07, "PBEsol": -3.8, "LDA": -4.27, "RPBE": -3.23}, {"member": "ZrO₂", "note": "Its cell has 80 Å², with an electrode strained by up to 3%. It has doubts on the k-mesh.", "r²SCAN+rVV10": -4.08, "PBEsol": -3.82, "LDA": -4.29, "RPBE": -3.27}], "agreement": {"margin": 0.05, "all methods": {"on_each_member's_sign": {"agree": 3, "disagree": 0}, "on_each_pair's_order": {"agree": 2, "disagree": 0, "too_close_to_tell": 1}}, "PBEsol against r²SCAN+rVV10": {"on_each_member's_sign": {"agree": 3, "disagree": 0}, "on_each_pair's_order": {"agree": 2, "disagree": 0, "too_close_to_tell": 1}, "mean_difference": 0.27, "mean_absolute_difference_as_percent_of_the_mean_size": 6.6, "mean_absolute_difference_in_changes_between_members_as_percent_of_their_mean_size": 20.0}, "LDA against r²SCAN+rVV10": {"on_each_member's_sign": {"agree": 3, "disagree": 0}, "on_each_pair's_order": {"agree": 2, "disagree": 0, "too_close_to_tell": 1}, "mean_difference": -0.197, "mean_absolute_difference_as_percent_of_the_mean_size": 4.8, "mean_absolute_difference_in_changes_between_members_as_percent_of_their_mean_size": 30.0}, "RPBE against r²SCAN+rVV10": {"on_each_member's_sign": {"agree": 3, "disagree": 0}, "on_each_pair's_order": {"agree": 2, "disagree": 0, "too_close_to_tell": 1}, "mean_difference": 0.827, "mean_absolute_difference_as_percent_of_the_mean_size": 20.1, "mean_absolute_difference_in_changes_between_members_as_percent_of_their_mean_size": 30.0}}}]}